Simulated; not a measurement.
{"formula": "Mg6In2Al", "space_group": "C2/c", "property": "orbital make-up of the electronic states", "method": {"name": "r²SCAN, with Löwdin's projections of the states", "program": "our DFT code", "known_error": "In our tests on 61 crystals, our DFT code and VASP agreed within 0.05 eV on a centre and 1 point on a share nine times in ten, but another choice of orbitals often changes a share by 10 to 60% of itself, and typically moves a centre by 0.1 eV, or by 0.3 for an early metal's d and 0.7 for a metal's p."}, "notes": ["Our DFT code projects the states on free atoms' orbitals, made orthogonal by Löwdin's method, and our own script averages over energy, so counts and shares are approximate.", "A shell's centre is the mean energy of the middle 80% of its filled states, over all its element's atoms, and its marks are the means around their 10% and 90% points. Its count includes its share of the bonds, so a formally empty shell has one too.", "Energies are from the Fermi level, and states are counted down to −17 eV. A shell may have gaps between its marks, so its centre is a mean and needn't be a level. Weight in a distant band can pull a mark far out, and the centre too.", "Densities of states are of both spins, and are converged to about 5%, except beside narrow peaks and in dips. Those at the Fermi level are averaged over about 0.1 eV, so beside a steep edge they take in its tail.", "These states are calculated without spin–orbit coupling, which would split In 5p."], "caution": "Some of these results are doubtful; see the notes after them.", "values": {"filled_shells": {"In 5s": {"electrons_per_atom": 1.7, "centre_eV": -5.45, "lower_mark_eV": -7.8, "upper_mark_eV": -1.6}, "In 5p": {"electrons_per_atom": 3.2, "centre_eV": -2.66, "lower_mark_eV": -5.7, "upper_mark_eV": -0.6}, "Al 3p": {"electrons_per_atom": 3.2, "centre_eV": -2.56, "lower_mark_eV": -5.5, "upper_mark_eV": -0.5}}, "states_at_the_fermi_level_per_eV_per_atom": 0.42, "mean_states_per_eV_per_atom_in_ranges_from_the_fermi_level": {"−1.5 to 0 eV": 0.37, "−0.3 to 0 eV": 0.39, "0 to 0.3 eV": 0.42, "0 to 1.5 eV": 0.4}, "shares_at_the_fermi_level_percent": {"In 5p": 30, "Al 3p": 16, "In 5s": 5, "the rest": 50}, "states_at_the_fermi_level_per_eV_per_atom_of_its_element": {"In 5s": 0.088, "In 5p": 0.56, "Al 3p": 0.6}}, "structure": {"cell": {"a": 14.194, "b": 10.656, "c": 5.376, "beta": 101.83}, "sites": [["Mg", "8f", 0.056, 0.1311, 0.023], ["Mg", "8f", 0.1067, 0.3802, 0.3093], ["Mg", "8f", 0.2179, 0.3742, 0.8631], ["In", "8f", 0.1677, 0.1246, 0.5791], ["Al", "4e", 0, 0.6224, 0.25]], "relaxed_in": "r²SCAN", "starting_structure": "a calculated one from the Alexandria database"}, "ground_state": {"method": "r²SCAN", "program": "our DFT code", "energy_above_hull_meV_per_atom": 74, "magnetic_order": "none"}, "notes_on_the_results": {"notes": ["Within 1.5 eV of the Fermi level the density of states, per eV and atom and averaged over about 0.1 eV, is highest (0.44) at the upper end of that range. Within 1.5 eV of the Fermi level it is lowest (0.34) at −0.90 eV.", "The rest of the states lies in shells that aren't named, such as most elements' outer s, or in no orbital, as between the atoms. At the Fermi level it is so large that the named shells are a poor description. Most metals' empty p shells aren't projected on, so their neighbours' counts and shares take in part of that weight.", "The remaining notes are on the crystal's structure and ground state.", "Another structure of this formula, one from Alexandria in space group P-62m, lies 62 meV per atom below the crystal."]}, "run_times": {"this_property": ["Our DFT code, r²SCAN single point with density of states (18 atoms, 175 k-points, 832-point k-mesh for the density of states): 1.7 min on 16 vCPUs (Intel Xeon)."]}}